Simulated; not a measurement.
{"formula": "La2Mn2GeSi", "space_group": "P4mm", "property": "altermagnetism and spin splitting", "method": {"name": "r²SCAN", "program": "dft", "known_error": "Its classing of a given order agreed with a second analysis for all 137 antiferromagnets in our tests, so it is as sure as the calculated order and structure."}, "notes": ["These values belong to the calculated collinear order, which may well not be the real one, and another order would have others.", "In the calculated order, spins are opposed in all of the Mn–Mn pairs at 3.00 Å and in none at 4.24 Å. The real crystal's pattern can be another.", "The remaining notes are on the crystal's structure and ground state.", "r²SCAN can give a metal moments that are too large, or that the real one lacks, and can choose the wrong order.", "r²SCAN's large moments on Mn made several metals' volumes over 5% too large in our tests."], "structure": {"cell": {"a": 4.243, "c": 7.495}, "sites": [["La", "1a", 0, 0, 0], ["La", "1b", 0.5, 0.5, 0.3194], ["Mn", "2c", 0.5, 0, 0.6672], ["Ge", "1a", 0, 0, 0.4605], ["Si", "1b", 0.5, 0.5, 0.8632]], "relaxed_in": "r²SCAN", "starting_structure": "a calculated one from the Open Quantum Materials Database"}, "values": {"is_altermagnet": false, "largest_spin_moment_within_a_sphere_μB": 3.81, "best_other_order_less_best_altermagnet_meV_per_magnetic_atom": -5.5}, "ground_state": {"method": "r²SCAN", "program": "dft", "energy_above_hull_meV_per_atom": 12, "magnetic_order": "antiferromagnetic"}, "notes_on_the_results": {"notes": ["It isn't an altermagnet, since a translation takes one spin's atoms to the other's, which makes the two spins' bands the same at every k-point. Of the orders that were searched, the best altermagnet lies 5.5 meV per Mn higher. The two oppose about the same shares of the near pairs of spins, so a list of orders by those shares may show them as one."]}}